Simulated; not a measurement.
{"formula": "V4N3", "space_group": "I4/mmm", "property": "altermagnetism and spin splitting", "method": {"name": "r²SCAN", "program": "dft", "known_error": "Its classing of a given order agreed with a second analysis for all 137 antiferromagnets in our tests, so it is as sure as the calculated order and structure."}, "notes": ["The remaining notes are on the crystal's structure and ground state.", "r²SCAN can give a metal moments that are too large, or that the real one lacks, and can choose the wrong order."], "caution": "The crystal's structure or ground state is in some doubt; see the notes after the results.", "values": {"is_altermagnet": false, "largest_spin_moment_within_a_sphere_μB": 0.8, "best_other_order_less_best_altermagnet_meV_per_magnetic_atom": -33}, "structure": {"cell": {"a": 4.077, "c": 7.975}, "sites": [["V", "4c", 0, 0.5, 0], ["V", "4e", 0, 0, 0.2549], ["N", "2a", 0, 0, 0], ["N", "4d", 0, 0.5, 0.25]], "relaxed_in": "r²SCAN", "starting_structure": "a calculated one from the Materials Project"}, "ground_state": {"method": "r²SCAN", "program": "dft", "energy_above_hull_meV_per_atom": 93, "magnetic_order": "antiferromagnetic"}, "notes_on_the_results": {"notes": ["In the calculated order, spins are opposed in half of the V2–V2 pairs at 2.88 Å and in all at 3.91 Å. An element's sites are numbered as they come in the structure. The real crystal's pattern can be another.", "It isn't an altermagnet, since a translation takes one spin's atoms to the other's, which makes the two spins' bands the same at every k-point. Of the orders that were searched, the best altermagnet lies 33 meV per magnetic atom higher. That compares the best order of each sort on the structure and k-points of the search's rougher runs, and so leaves out what each gains by relaxing.", "The remaining notes are on the crystal's structure and ground state.", "Learned potentials relaxed some other structures of this formula and put them higher, and DFT didn't calculate them, so one may still be lower."]}}